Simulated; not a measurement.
{"material": "amorphous Y₂O₃", "defect": "Bi in place of Y", "method": "These results are calculated by density functional theory, in the hybrid HSE06 unless a key names another functional. The film is modelled by 6 periodic cells, with no surface, which were chosen from 12 for a low energy and a wide gap. First the learned potential PET-MAD-S 1.6 quenched them from the melt at about 600 K/ps, with springs to keep hot anions from pairing. r²SCAN then aged each by keeping whichever of over 100 local disturbances lowered it, and r²SCAN+rVV10 relaxed it to zero stress. Plain r²SCAN then relaxed its atoms once more. Each site is a random Y atom of a cell. The film only relaxes about the defect, and isn't melted or annealed with it, so an impurity that was there during growth may be bonded otherwise. Our plane-wave PAW DFT code relaxed each charge at fixed volume and spin, first in r²SCAN (500 eV) from distorted starts and from the neighbouring charges' structures, and then in HSE06 (450 eV) from the best of those, at the k-point (¼, ¼, ¼), with Γ too for the band edges. Spin–orbit coupling and zero-point motion are left out. Charged cells have Kumagai and Oba's correction, and vertical levels that of Gake et al., both in our own code, with the film's dielectric constants from perturbation theory in r²SCAN, at Γ in one to three of its cells.", "known_error": "In our tests, mostly on vacancies, H and main-group guests in oxides and nitrides, a site's thermodynamic level in HSE06 moved by 0.05 eV in VASP at the same structures (root mean square), by 0.2 in a cell four times as large, and by 0.2 with 60% more starts, which moved a mean of six sites by 0.1. Most hardly moved, and a few by 1 eV or more. Those starts moved HSE06's vertical levels by 0.4 eV, and formation energies in both HSE06 and r²SCAN by 0.2, apart from two sites in Si₃N₄. Where we compared them, HSE06's gaps of such cells lay from about 1.5 eV under measured ones (SiO₂ and AlN) to about 1 over (Nb₂O₅), so whether a level near an edge is in a real film's gap isn't settled.", "check_against_measurements": "In HSE06, eleven vertical levels in amorphous oxides were 0.9 eV from measured absorption, photoemission and detrapping energies (root mean square), which misses our bar of 0.6, though an absorption also has the attraction that these leave out. The error in a change was 1.2 eV, against 2.1 for predicting none. HSE06's thermodynamic levels in two silicate glasses failed against redox potentials in melts: under 80% of pairs were in order, and changes were worse than predicting none. A melt compensates each charge and these cells don't, and the errors follow the defect's charge, by about 1 eV for each unit.", "definitions": "A level is the Fermi level at which two relaxed charges are equal in energy, whatever barrier lies between them. A vertical level keeps the atoms of its first charge, and has no attraction between electron and hole. Each method's edges are its own highest filled and lowest empty levels of the same cell with nothing added. They can be tail states, and they and the film's own traps can lie on the miscoordinated atoms that a fast quench leaves. U is the level at which a charge gains an electron less that at which it loses one. It is given only at sites where every carrier is on or beside the defect, and the spin on the Bi changes in both steps with no bond between anions made or broken, so its mean needn't be the difference of the mean levels. A carrier counts as spread if under about half of it lies in a sphere of 15 atoms' volume. So small a cell can't hold a shallow, hydrogen-like state. A state with no unpaired electron is spin-restricted. Each method has its own state of each charge, which is the lowest that it found, except that one with a spread carrier has to be 0.7 eV lower to count, and one with a carrier trapped elsewhere 0.5 eV. Charges that weren't tried can be lower, as the film itself can trap further carriers. A bond is any contact within 0.45 Å of the covalent radii's sum that no third atom bridges at over 80°. Formation energies have the Fermi level at the method's own valence edge, and exchange atoms with rhombohedral Bi and hcp Y. They leave out what the glass itself gained, where undoing the defect shows a gain. If the Bi held all the change, its formal valence would be the charge plus 3. An atom's spin or share is that in its Voronoi cell.", "charges_tried": ["+2", "+1", "0", "−1"], "site": "6 of 6", "place_angstrom": [12.02, 4.1, 8.07], "bonds_of_the_Y_that_was_there_in_r2scan": "O at 2.10, O at 2.19, O at 2.22, O at 2.26, O at 2.33, O at 2.92 Å", "the_host_cells_atoms_by_number_of_bonds_in_r2scan": {"O": {"3": 6, "4": 49, "5": 8}, "Y": {"5": 8, "6": 24, "7": 10}}, "structure_before_relaxing_made_from_the_r2scan_host": {"lattice_angstrom": [[11.605, -0.215, 0.183], [-0.215, 11.305, 0.391], [0.176, 0.379, 11.772]], "positions_angstrom": {"O1": [-0.41, 0.93, 12.12], "O2": [6.47, 3.55, 2.12], "O3": [4.42, 1.13, 8.62], "O4": [11.68, 0.71, 3.46], "O5": [8.88, 2.9, -0.3], "O6": [1.23, 11.81, 10.19], "O7": [3.0, 3.74, 3.3], "O8": [2.15, 9.4, 5.01], "O9": [9.16, 2.16, 5.66], "O10": [8.47, 10.74, 4.76], "O11": [7.64, 7.24, 1.96], "O12": [4.98, 7.55, 0.39], "O13": [8.04, 4.28, 8.83], "O14": [4.86, 3.92, 7.53], "O15": [8.66, 6.51, 5.47], "O16": [3.49, 5.86, 12.77], "O17": [0.85, 2.41, 6.83], "O18": [4.83, 4.09, 11.11], "O19": [11.3, 9.47, 8.98], "O20": [5.01, 6.1, 3.46], "O21": [5.11, 1.3, 1.24], "O22": [7.23, 9.46, 10.69], "O23": [4.6, -0.33, 10.94], "O24": [2.34, 4.78, 6.67], "O25": [6.36, 1.34, 4.34], "O26": [8.98, 1.95, 2.37], "O27": [11.36, -3.45, 5.2], "O28": [9.47, 0.13, 8.79], "O29": [1.27, 5.85, 9.19], "O30": [10.18, 9.02, 3.08], "O31": [7.47, 10.83, 1.96], "O32": [4.38, 6.94, 6.11], "O33": [2.37, 1.24, 0.44], "O34": [9.74, 6.92, 9.36], "O35": [5.02, 9.41, 8.68], "O36": [10.98, -0.19, 6.25], "O37": [11.0, 2.53, 9.35], "O38": [3.23, 0.76, 3.18], "O39": [2.44, 7.26, 3.02], "O40": [6.64, 6.77, 8.23], "O41": [6.85, 1.7, 10.5], "O42": [1.17, 6.44, 0.11], "O43": [11.4, 6.46, 3.01], "O44": [8.24, 9.14, 7.31], "O45": [4.02, 2.17, 5.59], "O46": [4.13, 6.34, 9.62], "O47": [10.5, 8.8, 11.59], "O48": [11.62, 3.65, 3.72], "O49": [10.12, 5.8, 12.34], "O50": [1.66, 9.56, 1.69], "O51": [8.98, 4.79, 3.36], "O52": [2.45, 3.23, 9.67], "O53": [2.2, -0.04, 7.03], "O54": [4.93, 9.97, 5.59], "O55": [4.92, 9.47, 2.63], "O56": [7.24, 1.13, 7.72], "O57": [1.97, 8.42, 8.15], "O58": [10.48, 4.89, 6.88], "O59": [6.31, 4.12, 5.04], "O60": [6.84, 8.33, 4.67], "O61": [0.95, 3.95, 12.55], "O62": [1.82, 8.77, -0.97], "O63": [6.85, 6.02, 11.0], "Y64": [6.01, 2.39, 6.48], "Y65": [12.11, 10.28, 11.99], "Y66": [0.63, 9.45, 6.77], "Y67": [9.24, 9.2, 9.6], "Y68": [9.89, -0.1, 2.38], "Y69": [11.25, 1.9, 5.21], "Y70": [2.97, 6.59, 7.81], "Y71": [7.95, 2.93, 3.99], "Y72": [4.27, 2.02, 10.8], "Y73": [4.12, 8.07, 4.18], "Y74": [10.21, 3.65, 1.7], "Y75": [6.04, 11.23, 9.72], "Y76": [6.54, 8.94, 1.12], "Y77": [1.57, 5.32, 2.31], "Y78": [7.13, 6.16, 3.88], "Y79": [2.92, 10.37, 9.27], "Y80": [4.12, 4.8, 5.22], "Y81": [8.73, 6.05, 7.61], "Y82": [3.48, 10.9, 1.71], "Y83": [4.79, 2.4, 3.14], "Y84": [0.05, 0.7, 8.11], "Y85": [0.46, 7.74, 9.99], "Y86": [3.21, 11.25, 5.59], "Y87": [0.73, 8.62, 3.51], "Y88": [3.0, 2.51, 7.56], "Y89": [2.8, 7.74, 0.74], "Y90": [7.24, 1.73, 0.84], "Y91": [6.44, 10.56, 4.01], "Y92": [8.85, 5.36, 10.76], "Y93": [1.61, 2.08, 2.36], "Y94": [0.57, 1.98, -0.86], "Y95": [9.12, 8.68, 5.16], "Y96": [5.59, 5.66, 12.82], "Y97": [9.82, 7.26, 1.63], "Y98": [5.84, 4.81, 9.26], "Y99": [2.65, 5.15, 10.88], "Y100": [10.55, 5.49, 4.78], "Y101": [6.04, 8.44, 6.84], "Y102": [8.75, 2.23, 9.43], "Y103": [8.59, 11.41, 6.92], "Y104": [5.78, 7.83, 10.08], "Bi105": [12.02, 4.1, 8.07]}}, "gap_in_hse06_ev": 5.1, "gap_in_r2scan_ev": 4.08, "levels": [{"charges": "+2/+1", "above_valence_edge_in_hse06_ev": 1.66, "below_conduction_edge_in_hse06_ev": 3.44, "above_valence_edge_in_r2scan_ev": 0.79}, {"charges": "+1/0", "above_valence_edge_in_hse06_ev": 1.35, "below_conduction_edge_in_hse06_ev": 3.75, "above_valence_edge_in_r2scan_ev": 0.66}, {"charges": "0/−1", "above_valence_edge_in_hse06_ev": 4.06, "below_conduction_edge_in_hse06_ev": 1.04, "above_valence_edge_in_r2scan_ev": 3.27}, {"charges": "+2/0", "above_valence_edge_in_hse06_ev": 1.51, "below_conduction_edge_in_hse06_ev": 3.6, "above_valence_edge_in_r2scan_ev": 0.73}], "vertical_levels": [{"from_charge": "+2", "to_charge": "+1", "above_valence_edge_in_hse06_ev": 3.27, "below_conduction_edge_in_hse06_ev": 1.83}, {"from_charge": "+1", "to_charge": "+2", "above_valence_edge_in_hse06_ev": 0.22, "below_conduction_edge_in_hse06_ev": 4.88}, {"from_charge": "+1", "to_charge": "0", "above_valence_edge_in_hse06_ev": 2.48, "below_conduction_edge_in_hse06_ev": 2.63}, {"from_charge": "0", "to_charge": "+1", "above_valence_edge_in_hse06_ev": 0.33, "below_conduction_edge_in_hse06_ev": 4.78}, {"from_charge": "0", "to_charge": "−1", "above_valence_edge_in_hse06_ev": 5.53, "below_conduction_edge_in_hse06_ev": -0.43, "notes_on_hse06": ["Here it lies within the conduction band."]}, {"from_charge": "−1", "to_charge": "0", "above_valence_edge_in_hse06_ev": 2.44, "below_conduction_edge_in_hse06_ev": 2.66}], "u_by_charge_in_hse06_ev": {"+1": -0.31, "0": 2.71}, "states_in_hse06": [{"charge": "+2", "unpaired_electrons": 0, "lowest_of_the_charges_tried_at_fermi_levels": "below 1.51 eV", "formation_energy_in_r2scan_ev": 5.2, "correction_included_in_hse06_ev": 0.42, "bonds_of_the_added_Bi": "O at 2.03, O at 2.06, O at 2.09, O at 2.12, O at 2.15, O at 2.23 Å", "unpaired_electrons_tried_in_either_method": [0], "starts": {"HSE06": 1, "r²SCAN": 12}, "largest_force_ev_per_angstrom": 0.03, "relaxed_positions_of_atoms_that_moved_over_0.15_angstrom": {"O3": [4.36, 1.08, 8.76], "O18": [4.61, 4.01, 10.84], "O23": [4.69, -0.45, 11.03], "O29": [1.09, 5.87, 9.05], "O37": [10.97, 2.7, 9.27], "O52": [2.06, 3.41, 9.35], "O58": [10.67, 4.84, 6.99], "Y72": [4.45, 1.91, 10.92], "Y96": [5.6, 5.77, 12.94], "Bi105": [12.16, 4.02, 8.11]}}, {"charge": "+1", "unpaired_electrons": 1, "carriers": "on or beside the defect", "formation_energy_in_r2scan_ev": 5.99, "correction_included_in_hse06_ev": 0.15, "bonds_of_the_added_Bi": "O at 2.06, O at 2.17, O at 2.18, O at 2.25, O at 2.26 Å", "atoms_with_most_spin": [{"atom": "O29", "spin": 0.21, "from_the_added_atom_angstrom": 2.2, "bonds": "Bi at 2.18, Y at 2.24, Y at 2.35, Y at 2.35 Å"}, {"atom": "Bi105", "spin": 0.18}, {"atom": "O37", "spin": 0.17, "from_the_added_atom_angstrom": 2.3, "bonds": "Bi at 2.26, Y at 2.29, Y at 2.32, Y at 2.43 Å"}, {"atom": "O58", "spin": 0.15, "from_the_added_atom_angstrom": 2.1, "bonds": "Bi at 2.06, Y at 2.22, Y at 2.32 Å"}], "unpaired_electrons_tried_in_either_method": [1], "starts": {"HSE06": 1, "r²SCAN": 14}, "largest_force_ev_per_angstrom": 0.024}, {"charge": "0", "unpaired_electrons": 0, "carriers": "on or beside the defect", "lowest_of_the_charges_tried_at_fermi_levels": "above 1.51 eV and below 4.06 eV", "formation_energy_in_r2scan_ev": 6.65, "bonds_of_the_added_Bi": "O at 2.11, O at 2.21, O at 2.35, O at 2.36, O at 2.43 Å", "unpaired_electrons_tried_in_either_method": [0, 2], "starts": {"HSE06": 1, "r²SCAN": 20}, "largest_force_ev_per_angstrom": 0.035, "relaxed_positions_of_atoms_that_moved_over_0.15_angstrom": {"O29": [1.4, 5.97, 9.24], "O37": [10.96, 2.37, 9.4]}}, {"charge": "−1", "unpaired_electrons": 1, "carriers": "on or beside the defect", "lowest_of_the_charges_tried_at_fermi_levels": "above 4.06 eV", "formation_energy_in_r2scan_ev": 9.92, "correction_included_in_hse06_ev": 0.04, "bonds_of_the_added_Bi": "O at 2.14, O at 2.30, O at 2.31, O at 2.56, Y at 3.73 Å", "atoms_with_most_spin": [{"atom": "Bi105", "spin": 0.48}], "other_minima": [{"uncorrected_energy_over_this_in_hse06_ev": 0.31, "unpaired_electrons": 1}], "unpaired_electrons_tried_in_either_method": [1], "starts": {"HSE06": 2, "r²SCAN": 19}, "largest_force_ev_per_angstrom": 0.033, "relaxed_positions_of_atoms_that_moved_over_0.15_angstrom": {"O24": [2.5, 4.85, 6.54], "O29": [1.41, 5.94, 9.22], "O37": [10.94, 2.23, 9.47], "O58": [10.4, 4.77, 6.77], "Y88": [2.86, 2.79, 7.54], "Bi105": [11.61, 4.17, 8.43]}}]}